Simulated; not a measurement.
{"formula": "Cu3Rh3S8", "space_group": "R-3m", "property": "relaxed structure and formation energy", "method": {"name": "r²SCAN", "program": "dft", "known_error": "On compounds other than oxides and halides in our tests, it missed measured formation enthalpies by 0.06 eV per atom and volumes by 1.6% on average. Its competing phases and elements may have used any of our builds. Put on one zero, their energies agreed within 0.13 meV per atom in nine of ten, but about one magnetic run in fifty ended in another state."}, "notes": ["A learned potential took the relaxation's first steps, and DFT finished it. No distortion of lower symmetry was looked for, except any that an order of spins or orbitals brings, so the crystal may be unstable against one.", "The hull is built from a list of measured and predicted phases of these elements, in the same method. Most of those were relaxed by a learned potential and then loosely by DFT, which in a few left the potential's cell as it was.", "In our tests the cohesive energies of 22 transition metals missed by 0.4 eV per atom on average, and a compound carries its elements' errors in proportion.", "The states at the Fermi level are averaged over about 0.1 eV.", "A label such as Cu1 counts that element's sites, in the structure's order.", "The formation energy is relative to fcc Cu, fcc Rh and orthorhombic S₈.", "Our list of phases has no other structure of this formula, so none was compared."], "values": {"formation_energy_eV_per_atom": -0.461, "energy_above_hull_meV_per_atom": 37, "cohesive_energy_eV_per_atom": 4.15, "band_gap_eV": 0.0, "states_at_fermi_level_per_eV_per_atom": 0.88, "unenhanced_sommerfeld_coefficient_mJ_per_K2_per_mol_of_atoms": 2.08, "density_g_per_cm3": 5.34, "volume_Å3_per_atom": 16.78, "magnetic_order": "none", "dimensions_of_bonding": 3, "is_polar": false, "nearest_neighbours_Å": {"Cu–S": 2.26, "Rh–S": 2.36}, "neighbours": {"Cu1": "6 S at 2.37 Å [CuS₆ octahedron, angles 86 to 94°]", "Cu2": "4 S (3 at 2.26 and 1 at 2.29 Å) [CuS₄ tetrahedron]", "Rh": "6 S at 2.36 Å [RhS₆ octahedron, angles 85 to 95°]", "S1": "1 Cu at 2.29 Å and 3 Rh at 2.36 Å", "S2": "2 Cu at 2.26 and 2.37 Å and 2 Rh at 2.36 Å"}, "shortest_distances_of_other_pairs_Å": {"Cu–Rh": 3.46, "Rh–Rh": 3.47}, "lowest_mixture_of_other_formulas": [{"formula": "CuRh2S4", "space_group": "Fd-3m", "share_of_atoms": 0.643, "formation_energy_eV_per_atom": -0.576, "structure_is_from": "the Materials Project"}, {"formula": "CuS", "space_group": "R-3m", "share_of_atoms": 0.245, "formation_energy_eV_per_atom": -0.293, "structure_is_from": "our own calculations"}, {"formula": "Rh3S8", "space_group": "P2_1/c", "share_of_atoms": 0.112, "formation_energy_eV_per_atom": -0.496, "structure_is_by_analogy": true}], "energy_above_that_mixture_meV_per_atom": 37}, "structure": {"cell": {"a": 6.942, "c": 16.889}, "sites": [["Cu", "3a", 0, 0, 0], ["Cu", "6c", 0, 0, 0.3764], ["Rh", "9d", 0.5, 0, 0.5], ["S", "6c", 0, 0, 0.2407], ["S", "18h", 0.1551, 0.8449, 0.0866]], "relaxed_in": "r²SCAN", "before_relaxation": {"source": "a calculated one from the Alexandria database", "space_group": "R-3m", "cell": {"a": 6.998, "c": 17.014}, "sites": [["Cu", "3a", 0, 0, 0], ["Cu", "6c", 0, 0, 0.3767], ["Rh", "9d", 0.5, 0, 0.5], ["S", "6c", 0, 0, 0.2404], ["S", "18h", 0.1546, 0.8454, 0.0868]]}}, "notes_on_the_results": {"notes": ["Through its 6 S, Cu1 shares edges with 6 Rh, and corners with 6 Cu (Cu–S–Cu 123°). Through its 4 S, Cu2 shares corners with 3 Cu (Cu–S–Cu 123°) and 9 Rh. Through its 6 S, Rh shares edges with 2 Cu and 4 Rh, and corners with 6 Cu.", "The CuS in the mixture lies 8 meV per atom below a measured form, which is in space group P6_3/mmc (COD 9009723).", "No lower state came from starting with parallel or opposed spins."]}, "run_times": {"relaxation_and_ground_state": ["The learned potential PET-MAD, first guess at the structure, which DFT may not use (14 atoms): 11 s on 4 vCPUs (Intel Xeon).", "r²SCAN single point, 7 runs (14 atoms): from 9 s (5×5×5 k-mesh, light settings) to 19 s (7×7×7 k-mesh) on 4 vCPUs, summing to 1.7 min.", "r²SCAN single point, 5 runs (spin-polarised, light settings): from 9 s (14 atoms, 5×5×5 k-mesh) to 42 s (28 atoms, 108 k-points) on 16 vCPUs, summing to 2.3 min.", "r²SCAN relaxation (14 atoms, 243 k-points, 5 steps): 11 s on 16 vCPUs (AMD EPYC).", "r²SCAN single point with band energies (14 atoms, 6×6×6 k-mesh, bands at 111 k-points): 12 s on 16 vCPUs (AMD EPYC).", "Together these used 50 vCPU-minutes."]}}